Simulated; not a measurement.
{"formula": "Sc3Au4Ga2", "space_group": "C2/m", "property": "Bader charges", "method": {"name": "r²SCAN, with Bader's analysis of the density", "program": "our DFT code", "known_error": "In our tests on over 100 crystals, our DFT code's and VASP's mean charges of an element differed by 0.01 e in the median, and by about 0.3 e at most, in perchlorates, where our DFT code's match a calculation with all the electrons."}, "notes": ["Sites are numbered by element in the order of the structure's list, and are given only where an element's atoms differ by 0.05 e or more.", "A Bader charge is not an oxidation state: in a salt it's usually smaller, and in an alloy it also counts how the atoms share the space.", "Our own script averages the atoms' charges, and gives any maximum of the density on a bond between two like atoms of a non-metal or metalloid to those atoms.", "Electrons between the atoms, as in an electride, count as an atom's unless the density has a maximum there.", "The values leave out spin–orbit coupling."], "structure": {"cell": {"a": 10.084, "b": 4.461, "c": 8.407, "beta": 118.93}, "sites": [["Sc", "2a", 0, 0, 0], ["Sc", "4i", 0.3409, 0, 0.3216], ["Au", "4i", 0.0698, 0, 0.3941], ["Au", "4i", 0.2838, 0, 0.9336], ["Ga", "4i", 0.3727, 0, 0.7013]], "relaxed_in": "r²SCAN", "starting_structure": "a calculated one from the Alexandria database"}, "values": {"mean_charges_e": {"Sc": 1.65, "Au": -1.28, "Ga": 0.09}, "charges_of_unlike_sites_e": {"Au1": -1.34, "Au2": -1.22}, "mean_basin_volumes_Å3": {"Sc": 11.2, "Au": 24.9, "Ga": 16.1}}, "ground_state": {"method": "r²SCAN", "program": "our DFT code", "energy_above_hull_meV_per_atom": 52, "magnetic_order": "none"}, "run_times": {"this_property": ["Our DFT code, r²SCAN single point with Bader charges (9 atoms, 576 k-points): 18 s on 16 vCPUs (AMD EPYC)."]}}